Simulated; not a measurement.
{"material": "amorphous SiO₂/largely crystalline HfO₂ with an oxide layer of 75% Zr and 25% Nb", "family": "dipole layers between amorphous silica and largely crystalline hafnia", "design": {"dopant": "Nb", "codopant": "Zr", "share": 75}, "added_cations_1e14_per_cm2": {"Nb": 1.81, "Zr": 5.44}, "method": "Learned potentials made this structure. NEP89 quenched the two films, and PET-MAD relaxed them, and then, with every mass set to 25 u, melted the middle of the stack at 5000 K, held it at 3200 K for 4.5 ps, cooled it to 1400 K in 9 ps and then to 100 K, and relaxed it. r²SCAN at 500 eV (PAW, Γ point, dipole correction) then relaxed it for up to 12 steps, towards 0.12 eV/Å. Atoms tagged 0 stayed where the potentials put them, and those tagged 2 moved as one body. The undoped stacks' and crystalline oxides' values were calculated beforehand in the DFT code, with the same PAW files. A threshold shift is the vacuum step of a blank, which is the same stack with a layer of HfO₂, less this stack's.", "check_against_measurements": "This method missed its check: for six elements, differences between mean shifts were 0.32 V off, where 0.25 was allowed and predicting no change gives 0.44. That supports a large change's direction, and not its size. The other quantities are unchecked. No measured shift was compared for Nb. No measured shift was compared for Zr.", "limits": "There is no silicon channel, gate metal or fixed charge, and the layer was put at the interface by hand. The potentials have no explicit long-range electrostatics. PET-MAD's energies favour large dipoles more than r²SCAN's do, so it probably exaggerates differences between layers. The slab's free faces can set its gap. The melt's height is fixed by an assumed volume for each oxide, which the added thickness mostly repeats.", "note": "This is one small glass. Its step scatters from glass to glass by 0.6 to 1.2 V, depending on the layer, so only the mean of many is a prediction. A state's shares are as the DFT code divides it among the atoms, and another division would give other shares.", "zero_of_the_shifts": "The blank only adds HfO₂ to HfO₂, which should shift nothing, yet its vacuum step lies 0.26 ± 0.05 V from that of the stack with no layer, for an unknown cause. So the zero of these shifts is unsure by about that much, and those from the blank were mostly more negative than the measured ones. This layer's mean shift is negative from the blank and positive from the stack with no layer, so the calculation doesn't show which way it moves a threshold.", "threshold_shift_of_all_cells_V": {"mean": -0.087, "standard_error": 0.065, "cells": 128, "mean_from_the_stack_with_no_layer": 0.178}, "r2SCAN": {"vacuum_step_hafnia_less_silica_eV": -0.942, "slab_gap_eV": 3.446, "highest_filled_state_shares": {"O": 0.95, "Si": 0.0, "Hf": 0.05, "Zr": 0.0, "Nb": 0.0}, "lowest_empty_state_shares": {"O": 0.3, "Si": 0.01, "Hf": 0.01, "Zr": 0.1, "Nb": 0.57}, "threshold_shift_V": -0.396, "largest_force_left_eV_per_angstrom": 0.087, "dopants": {"Nb": {"effective_coordination_number": 4.83, "oxygen_bond_angstrom": 1.934, "share_of_its_oxygens_on_Si": 0.3, "share_of_its_oxygens_on_Hf": 0.6}, "Zr": {"effective_coordination_number": 5.2, "oxygen_bond_angstrom": 2.076, "share_of_its_oxygens_on_Si": 0.4, "share_of_its_oxygens_on_Hf": 0.52}}, "Si_O_Si_bridges": 41, "oxygens_on_one_Si": 14, "O_O_bonds": 0}, "structure_from_the_learned_potentials": {"cell_angstrom": [10.5, 10.5, 30.0], "elements": "O Si O O O O Si O O O Si O O O Si O O Si O Si O Si O O O Si O Si Si O Si Si O O O O Si O O O O O Si O O O O O Si Si Si Si O O O O O O O O Si O O Si Si Si O O Si O Si O Hf O O O Hf Hf Hf O O O Hf Hf O O O Hf Hf O O Hf O O O O Hf O O Hf Hf Hf O O O O O O Hf O Hf O O O O O Hf O Hf Hf O Hf O Hf O O O O O O Hf O Hf O O O O O Hf Hf O O O O Zr O Zr O O Zr Zr O O O O O O Nb Zr O O O O O Nb O O Zr O", "tags": "1010111101100101101110101000101111011100001000010010101001000001011011002222222111221221121211111221122211222111212121212121212122112212121112111111111111111111111111111", "positions_angstrom": [[7.269, 0.442, 13.668], [9.276, 6.598, 9.085], [4.087, 9.634, 12.904], [2.996, 5.014, 5.368], [5.296, 1.746, 13.423], [9.577, 4.107, 11.14], [1.148, 2.534, 13.077], [9.443, 9.458, 13.717], [1.563, 6.036, 7.099], [8.839, 6.481, 10.623], [2.45, 9.477, 12.704], [9.256, 2.443, 7.652], [2.486, 1.594, 9.092], [0.594, 5.998, 12.105], [8.118, 1.306, 7.541], [8.203, 10.219, 11.298], [3.163, 5.848, 11.385], [5.619, 5.34, 8.639], [4.082, 1.384, 11.105], [3.055, 0.49, 10.178], [7.144, 2.034, 11.49], [3.418, 9.474, 7.622], [5.631, 6.208, 12.504], [8.483, 7.932, 8.566], [4.321, 2.32, 20.975], [4.455, 5.193, 6.071], [5.246, 6.572, 5.708], [1.819, 4.564, 6.435], [6.143, 7.874, 16.571], [4.248, 5.209, 7.729], [4.083, 2.297, 12.437], [0.044, 3.021, 10.396], [7.619, 8.072, 15.882], [9.57, 1.717, 10.267], [0.328, 7.123, 9.031], [8.64, 5.739, 13.085], [8.102, 9.71, 12.86], [1.23, 2.733, 11.446], [0.644, 3.569, 8.94], [4.739, 2.2, 7.785], [10.146, 8.079, 6.657], [4.772, 8.794, 7.046], [9.578, 5.611, 11.755], [6.522, 4.073, 8.12], [7.016, 1.912, 6.507], [3.622, 9.763, 9.225], [6.17, 6.789, 8.167], [6.979, 8.573, 13.169], [5.922, 2.996, 7.029], [5.887, 7.631, 6.793], [8.054, 1.158, 10.457], [8.675, 8.676, 7.141], [1.765, 9.926, 14.072], [8.685, 10.321, 7.19], [2.097, 10.3, 11.318], [0.257, 4.085, 6.332], [2.465, 3.141, 6.956], [0.137, 1.374, 13.514], [2.119, 8.528, 7.475], [7.323, 1.287, 8.956], [10.026, 3.853, 7.786], [3.101, 0.407, 6.889], [5.366, 3.873, 5.769], [4.67, 5.309, 11.596], [0.922, 7.451, 7.538], [6.9, 1.957, 13.086], [4.551, 3.803, 12.183], [9.201, 5.213, 8.186], [2.122, 6.332, 12.544], [5.408, 5.215, 10.184], [3.167, 1.871, 7.637], [7.318, 8.254, 6.303], [9.71, 2.426, 23.102], [8.355, 9.43, 24.563], [3.105, 5.926, 24.573], [8.355, 5.925, 24.564], [9.723, 5.925, 23.096], [7.054, 4.173, 24.202], [9.723, 9.427, 23.094], [1.234, 3.678, 17.766], [5.508, 5.209, 14.95], [9.106, 8.707, 18.499], [1.808, 7.676, 24.203], [7.06, 7.676, 24.194], [4.316, 0.956, 18.658], [8.297, 0.69, 22.613], [5.905, 2.428, 24.631], [8.52, 0.844, 20.474], [8.558, 7.592, 20.138], [3.047, 4.168, 22.622], [2.754, 2.292, 13.376], [1.8, 0.678, 24.21], [8.107, 5.635, 15.563], [4.264, 9.637, 20.93], [4.173, 5.968, 21.013], [6.779, 0.369, 19.536], [2.566, 7.567, 20.411], [0.653, 2.426, 24.632], [5.576, 4.174, 22.818], [3.691, 4.8, 15.388], [10.31, 2.306, 17.499], [4.471, 5.926, 23.1], [0.327, 4.174, 22.82], [5.915, 5.931, 24.622], [1.665, 9.479, 20.465], [6.46, 3.189, 17.649], [3.059, 7.678, 22.618], [5.575, 0.68, 22.818], [4.459, 2.427, 23.109], [0.237, 9.176, 16.519], [2.868, 0.711, 20.354], [9.418, 5.934, 20.965], [5.916, 9.425, 24.624], [4.182, 0.178, 15.688], [5.586, 7.678, 22.806], [9.833, 0.848, 18.887], [7.054, 0.679, 24.201], [4.34, 4.098, 19.12], [4.47, 9.428, 23.102], [0.476, 9.576, 18.722], [3.096, 2.429, 24.591], [1.426, 5.652, 17.846], [8.298, 4.167, 22.614], [5.687, 2.418, 19.292], [0.664, 5.93, 24.627], [9.324, 9.419, 20.898], [3.104, 9.429, 24.574], [1.999, 0.409, 18.347], [0.327, 0.68, 22.819], [3.046, 0.69, 22.623], [2.907, 3.967, 20.566], [1.436, 1.324, 16.09], [1.802, 4.173, 24.209], [8.347, 2.428, 24.582], [7.178, 2.54, 20.598], [0.338, 7.677, 22.81], [3.682, 2.924, 16.257], [8.31, 7.678, 22.609], [5.481, 9.375, 19.343], [8.536, 4.099, 20.533], [6.589, 7.795, 19.94], [0.663, 9.423, 24.625], [7.699, 3.095, 13.825], [9.633, 2.443, 21.067], [5.208, 5.976, 19.238], [0.564, 3.833, 13.851], [9.207, 4.204, 14.507], [1.808, 2.377, 20.382], [6.934, 5.025, 19.621], [6.765, 6.536, 14.071], [5.372, 9.817, 14.265], [2.149, 7.93, 12.51], [1.873, 5.603, 19.955], [9.479, 0.987, 16.037], [9.163, 3.496, 16.319], [4.015, 7.74, 19.088], [8.782, 6.316, 18.321], [3.169, 1.244, 16.815], [9.386, 7.542, 16.791], [5.298, 7.922, 15.131], [0.251, 6.164, 16.338], [9.121, 3.571, 18.704], [1.156, 7.625, 18.769], [5.717, 9.163, 17.382], [0.086, 10.498, 14.97], [6.077, 6.463, 17.381], [3.184, 5.775, 16.992], [7.781, 4.655, 17.446], [2.648, 5.667, 13.928]]}, "structure_after_r2SCAN": {"cell_angstrom": [10.5, 10.5, 30.0], "elements": "O Si O O O O Si O O O Si O O O Si O O Si O Si O Si O O O Si O Si Si O Si Si O O O O Si O O O O O Si O O O O O Si Si Si Si O O O O O O O O Si O O Si Si Si O O Si O Si O Hf O O O Hf Hf Hf O O O Hf Hf O O O Hf Hf O O Hf O O O O Hf O O Hf Hf Hf O O O O O O Hf O Hf O O O O O Hf O Hf Hf O Hf O Hf O O O O O O Hf O Hf O O O O O Hf Hf O O O O Zr O Zr O O Zr Zr O O O O O O Nb Zr O O O O O Nb O O Zr O", "tags": "1010111101100101101110101000101111011100001000010010101001000001011011002222222111221221121211111221122211222111212121212121212122112212121112111111111111111111111111111", "positions_angstrom": [[7.309, 0.41, 13.61], [9.276, 6.598, 9.085], [4.114, 9.599, 12.802], [2.996, 5.014, 5.368], [5.328, 1.716, 13.376], [9.565, 4.077, 11.122], [1.187, 2.507, 13.022], [9.462, 9.422, 13.637], [1.563, 6.036, 7.099], [8.826, 6.475, 10.607], [2.475, 9.455, 12.633], [9.256, 2.443, 7.652], [2.486, 1.594, 9.092], [0.593, 5.971, 12.055], [8.118, 1.306, 7.541], [8.221, 10.201, 11.236], [3.147, 5.8, 11.286], [5.619, 5.34, 8.639], [4.128, 1.385, 11.057], [3.07, 0.497, 10.166], [7.188, 2.032, 11.474], [3.418, 9.474, 7.622], [5.583, 6.241, 12.458], [8.483, 7.932, 8.566], [4.325, 2.347, 20.799], [4.455, 5.193, 6.071], [5.246, 6.572, 5.708], [1.819, 4.564, 6.435], [6.168, 7.896, 16.427], [4.248, 5.209, 7.729], [4.118, 2.28, 12.4], [0.054, 3.007, 10.383], [7.628, 8.057, 15.699], [9.599, 1.694, 10.244], [0.328, 7.123, 9.031], [8.638, 5.708, 13.023], [8.118, 9.672, 12.79], [1.268, 2.764, 11.402], [0.644, 3.569, 8.94], [4.739, 2.2, 7.785], [10.146, 8.079, 6.657], [4.772, 8.794, 7.046], [9.581, 5.588, 11.709], [6.522, 4.073, 8.12], [7.016, 1.912, 6.507], [3.622, 9.763, 9.225], [6.17, 6.789, 8.167], [6.997, 8.541, 13.06], [5.922, 2.996, 7.029], [5.887, 7.631, 6.793], [8.078, 1.15, 10.438], [8.675, 8.676, 7.141], [1.8, 9.89, 14.006], [8.685, 10.321, 7.19], [2.095, 10.337, 11.295], [0.257, 4.085, 6.332], [2.465, 3.141, 6.956], [0.141, 1.346, 13.367], [2.119, 8.528, 7.475], [7.323, 1.287, 8.956], [10.026, 3.853, 7.786], [3.101, 0.407, 6.889], [5.366, 3.873, 5.769], [4.657, 5.298, 11.567], [0.922, 7.451, 7.538], [6.934, 1.934, 13.066], [4.558, 3.803, 12.193], [9.201, 5.213, 8.186], [2.129, 6.326, 12.447], [5.432, 5.17, 10.177], [3.167, 1.871, 7.637], [7.318, 8.254, 6.303], [9.707, 2.46, 22.93], [8.352, 9.464, 24.39], [3.101, 5.959, 24.4], [8.351, 5.959, 24.392], [9.72, 5.958, 22.923], [7.05, 4.207, 24.029], [9.719, 9.461, 22.921], [1.314, 3.722, 17.63], [5.573, 5.188, 14.884], [9.122, 8.719, 18.315], [1.805, 7.709, 24.03], [7.056, 7.71, 24.021], [4.287, 0.932, 18.501], [8.293, 0.724, 22.44], [5.902, 2.462, 24.458], [8.502, 0.872, 20.318], [8.568, 7.61, 19.961], [3.043, 4.202, 22.449], [2.782, 2.226, 13.316], [1.797, 0.712, 24.037], [8.176, 5.635, 15.468], [4.245, 9.635, 20.757], [4.198, 6.021, 20.838], [6.756, 0.397, 19.391], [2.611, 7.637, 20.237], [0.649, 2.46, 24.459], [5.572, 4.207, 22.645], [3.746, 4.802, 15.265], [10.39, 2.328, 17.416], [4.467, 5.96, 22.927], [0.324, 4.207, 22.647], [5.912, 5.965, 24.45], [1.677, 9.533, 20.275], [6.514, 3.18, 17.507], [3.056, 7.712, 22.446], [5.571, 0.714, 22.645], [4.455, 2.461, 22.936], [0.259, 9.184, 16.375], [2.854, 0.76, 20.198], [9.436, 5.966, 20.797], [5.913, 9.458, 24.451], [4.171, 0.158, 15.568], [5.582, 7.711, 22.633], [9.794, 0.869, 18.736], [7.05, 0.712, 24.028], [4.387, 4.128, 18.961], [4.467, 9.461, 22.929], [0.456, 9.608, 18.561], [3.093, 2.463, 24.418], [1.48, 5.701, 17.691], [8.294, 4.201, 22.441], [5.69, 2.407, 19.122], [0.66, 5.963, 24.454], [9.336, 9.441, 20.71], [3.101, 9.463, 24.401], [1.9, 0.56, 18.172], [0.323, 0.714, 22.646], [3.042, 0.723, 22.45], [2.933, 4.015, 20.391], [1.481, 1.363, 15.86], [1.798, 4.207, 24.036], [8.344, 2.462, 24.409], [7.181, 2.578, 20.411], [0.334, 7.71, 22.637], [3.74, 2.934, 16.129], [8.307, 7.712, 22.436], [5.478, 9.396, 19.172], [8.551, 4.133, 20.377], [6.603, 7.84, 19.769], [0.659, 9.457, 24.452], [7.71, 3.073, 13.823], [9.624, 2.462, 20.903], [5.24, 6.008, 19.074], [0.64, 3.794, 13.836], [9.262, 4.182, 14.424], [1.819, 2.437, 20.218], [6.982, 5.074, 19.44], [6.797, 6.525, 13.981], [5.378, 9.802, 14.186], [2.15, 7.921, 12.37], [1.916, 5.659, 19.789], [9.54, 1.013, 15.936], [9.232, 3.496, 16.223], [4.038, 7.773, 18.886], [8.828, 6.34, 18.162], [3.168, 1.269, 16.658], [9.413, 7.534, 16.615], [5.287, 7.909, 15.017], [0.302, 6.183, 16.181], [9.193, 3.613, 18.574], [1.195, 7.672, 18.597], [5.794, 9.214, 17.214], [0.11, 10.502, 14.857], [6.12, 6.495, 17.242], [3.247, 5.801, 16.85], [7.823, 4.653, 17.32], [2.684, 5.691, 13.828]]}, "run_times": ["melt and quench of 2 cells with the learned potential PET-MAD, 64 runs (169 atoms): 2,537 to 5,374 s each on 4 vCPUs (AMD EPYC, Intel Xeon).", "r²SCAN relaxation, 128 runs (169 atoms): 93 to 1,081 s each on 16 vCPUs (AMD EPYC, Intel Xeon).", "HSE06 single point, 4 runs (169 atoms): 486 to 819 s each on 16 vCPUs (AMD EPYC, Intel Xeon)."]}